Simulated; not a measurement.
{"formula": "BaHfV2O8", "space_group": "P-3m1", "property": "electronic permittivity and Born charges", "method": {"name": "HSE06 perturbation theory, with the ions held, on the structure from r²SCAN", "program": "dft", "known_error": "In our tests of HSE06 on 19 crystals without moments, the electronic permittivity was typically 2% from the measured one, and at worst 35% too low."}, "notes": ["The indices and the reflectance, at normal incidence, hold well below the gap and above the vibrations, and the polarisability is by Clausius and Mossotti's relation. A single permittivity is a mean over directions, and the single index and the reflectance follow from the mean electronic permittivity. The principal indices are listed lowest first, and the birefringence is their spread.", "Tensors have x along a and y in the plane of a and b, and a Born tensor is that of the atom at its site's listed position, with a row for each direction of the field. An element's sites are numbered in the structure's order.", "The structure's stability wasn't tested in HSE06.", "The values leave out spin–orbit coupling.", "The remaining notes are on the crystal's structure and ground state.", "In our tests on thirteen oxides of pentavalent V, the gap in r²SCAN was from 13% narrower than the measured one to 30% wider, and more often wider."], "structure": {"cell": {"a": 5.615, "c": 7.291}, "sites": [["Ba", "1a", 0, 0, 0], ["Hf", "1b", 0, 0, 0.5], ["V", "2d", "1/3", "2/3", 0.2482], ["O", "2d", "1/3", "2/3", 0.0231], ["O", "6i", 0.1644, 0.8356, 0.3215]], "relaxed_in": "r²SCAN", "starting_structure": "a calculated one, made by putting other elements into a structure from the Materials Project or the Crystallography Open Database and relaxing it with the learned potential PET-OMat"}, "values": {"electronic_permittivity": 3.42, "refractive_index": 1.85, "principal_refractive_indices": [1.812, 1.867, 1.867], "birefringence": 0.055, "reflectance_below_the_gap": 0.089, "electronic_polarisability_Å3_per_formula_unit": 21.2, "electronic_permittivity_tensor": [[3.49, 0, 0], [0, 3.49, 0], [0, 0, 3.28]], "born_charges_e": [{"site": "Ba", "mean": 2.71, "tensor": [[2.61, 0, 0], [0, 2.61, 0], [0, 0, 2.9]]}, {"site": "Hf", "mean": 6.77, "tensor": [[6.8, 0, 0], [0, 6.8, 0], [0, 0, 6.72]]}, {"site": "V", "mean": 4.17, "tensor": [[4.51, 0, 0], [0, 4.51, 0], [0, 0, 3.49]]}, {"site": "O1", "mean": -1.48, "tensor": [[-0.88, 0, 0], [0, -0.88, 0], [0, 0, -2.69]]}, {"site": "O2", "mean": -2.47, "tensor": [[-3.71, 1.62, 1.41], [1.62, -1.84, -0.82], [1.08, -0.62, -1.87]]}]}, "ground_state": {"method": "r²SCAN", "program": "dft", "energy_above_hull_meV_per_atom": 0, "magnetic_order": "none"}, "run_times": {"this_property": ["HSE06 single point (12 atoms, 18 k-points): 10 s on 16 vCPUs (AMD EPYC).", "HSE06 DFPT permittivity and Born charges with their ground state (12 atoms, 18 k-points, further k-points of its own for the field's response): 41 s on 16 vCPUs (AMD EPYC).", "Together these used 14 vCPU-minutes."]}}